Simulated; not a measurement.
{"formula": "K2NpO2Br4", "space_group": "C2/m", "property": "electric field gradients and quadrupole couplings", "method": {"name": "r²SCAN+U (U = 1 eV on Np)", "program": "dft", "known_error": "In our tests on 74 crystals, none a known magnet or with a U, 83 quadrupole couplings lay typically 10% from the measured ones, but small ones can be far off, and in four salts with nearly degenerate d orbitals Fe's Mössbauer splittings were mostly 1.6 to 3 times too large."}, "notes": ["The gradients are for atoms at rest. Vzz is the tensor's principal value of largest size. A coupling is the size of eQVzz/h, for the isotope's tabulated quadrupole moment Q (Stone, IAEA, INDC(NDS)-0833, 2021).", "Spin–orbit coupling is left out, which can move the gradients at and beside Np. In our tests it moved some heavy elements' by next to nothing, and Bi's in Bi₂Se₃ by over half.", "The gradients are those of the magnetic state, whose order, uneven filling of the orbitals or slight distortion can give a site a gradient or an asymmetry that the structure's symmetry forbids. Where it makes a site's atoms differ, the largest is given. An NQR line leaves out the hyperfine field of that order, which would split it.", "The remaining notes are on the crystal's structure and ground state.", "The ground state's moments on neptunium are the spins alone, without the orbital moments that spin–orbit coupling brings. The real moments on neptunium, and their order, may be quite different, or they may vanish.", "With spin–orbit coupling a gap in r²SCAN+U is usually too narrow, so it needn't be nearer the real one than the gap without.", "r²SCAN+U can choose the wrong magnetic order, or give one to a crystal that really has none."], "caution": "Some of these results are doubtful; see the notes after them.", "values": {"sites": {"K": {"Vzz_1e21_V_per_m2": 0.36, "asymmetry": 0.62, "isotope": "39K", "quadrupole_coupling_size_MHz": 0.53, "highest_NQR_line_MHz": 0.282}, "Np": {"Vzz_1e21_V_per_m2": null}, "O": {"Vzz_1e21_V_per_m2": 1.4, "asymmetry": 0.07, "isotope": "17O", "quadrupole_coupling_size_MHz": 0.869, "highest_NQR_line_MHz": 0.26}, "Br": {"Vzz_1e21_V_per_m2": -12.3, "asymmetry": 0.9, "Vzz_axis": "at 87° to its shortest bond (to Np)", "isotope": "79Br", "quadrupole_coupling_size_MHz": 91.5, "highest_NQR_line_MHz": 51.5}}}, "structure": {"cell": {"a": 11.839, "b": 7.842, "c": 5.703, "beta": 89.37}, "sites": [["K", "4i", 0.3498, 0, 0.7451], ["Np", "2a", 0, 0, 0], ["O", "4i", 0.107, 0, 0.2074], ["Br", "8j", 0.1182, 0.2605, 0.7561]], "relaxed_in": "r²SCAN+U (U = 1 eV on Np)", "starting_structure": "a calculated one, made by putting other elements into a structure from the Materials Project or the Crystallography Open Database and relaxing it with the learned potential PET-OMat"}, "ground_state": {"method": "r²SCAN+U", "program": "dft", "energy_above_hull_meV_per_atom": 54, "magnetic_order": "antiferromagnetic", "kind_of_order_is_decided_in_this_method": false}, "notes_on_the_results": {"notes": ["In 10²¹ V/m², Vzz comes out as +79.4 (asymmetry 0.07) at Np. That isn't given as a value, since the f shell may be partly filled, and this calculation can't be relied on for which of its orbitals are filled.", "By Löwdin's projections, Br's p orbital along the axis of Vzz holds 1.91 electrons, and the two across it 1.79 each on average. These counts move charge from anions to cations, so they compare only between sites with like neighbours, and to about 0.03 electron. In our tests an imbalance of under 0.2 electron followed the gradient poorly.", "Where the asymmetry is near 1, Vzz's sign and axis say little.", "The remaining notes are on the crystal's structure and ground state.", "The magnetic order is undecided, since the lowest states are too close to rank with confidence.", "The gap depends on the order: in r²SCAN+U and on the same k-points, another state, with a net moment of 1.0 μB per formula unit, has a gap that is 0.09 eV narrower.", "The electrons with a U may settle in several states, and this is the lowest that a search found in this cell."]}, "run_times": {"this_property": ["r²SCAN+U single point with electric field gradients (18 atoms, 120 k-points, spin-polarised): 65 s on 16 vCPUs (Intel Xeon).", "r²SCAN+U single point (18 atoms, 120 k-points, spin-polarised): 78 s on 16 vCPUs (Intel Xeon).", "Together these used 38 vCPU-minutes."]}}